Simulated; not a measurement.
{"formula": "CaLaCuGaO5", "space_group": "Cm", "property": "relaxed structure and formation energy", "method": {"name": "r²SCAN", "program": "dft", "known_error": "On oxides and halides in our tests, it missed measured formation enthalpies by 0.07 eV per atom and volumes by 1% on average. Its competing phases and elements may have used any of our builds. Put on one zero, their energies agreed within 0.13 meV per atom in nine of ten, but about one magnetic run in fifty ended in another state."}, "notes": ["A learned potential took the relaxation's first steps, and DFT finished it. No distortion of lower symmetry was looked for, except any that an order of spins or orbitals brings, so the crystal may be unstable against one.", "The hull is built from a list of measured and predicted phases of these elements, in the same method. Most of those were relaxed by a learned potential and then loosely by DFT, which in a few left the potential's cell as it was.", "In our tests the cohesive energies of 22 transition metals missed by 0.4 eV per atom on average, and a compound carries its elements' errors in proportion.", "A label such as Ga1 counts that element's sites, in the structure's order.", "Our list of phases has no other structure of this formula, so none was compared.", "The relaxed crystal is itself among the listed phases, one from the Materials Project.", "r²SCAN can choose the wrong magnetic order, or give one to a crystal that really has none."], "caution": "Some of these results are doubtful; see the notes after them.", "values": {"formation_energy_eV_per_atom": -2.506, "energy_above_hull_meV_per_atom": 42, "cohesive_energy_eV_per_atom": 5.5, "band_gap_eV": 0.77, "gap_is_direct": false, "least_direct_gap_eV": 1.12, "density_g_per_cm3": 5.56, "volume_Å3_per_atom": 13.02, "magnetic_order": "antiferromagnetic", "kind_of_order_is_decided_in_this_method": true, "net_moment_μB_per_formula_unit": 0.0, "dimensions_of_bonding": 3, "is_polar": true, "nearest_neighbours_Å": {"Ga–O": 1.81, "Cu–O": 1.91, "Ca–O": 2.33, "La–O": 2.43}, "neighbours": {"Ca": "8 O (7 at 2.33 to 2.64 and 1 at 3.04 Å) [1 more O at 3.37 Å]", "La": "8 O (7 at 2.43 to 2.57 and 1 at 2.98 Å) [1 more O at 3.32 Å]", "Cu": "6 O (4 at 1.91 to 1.93 and 2 at 2.44 to 2.47 Å) [CuO₆ octahedron, uneven bonds, angles 83 to 97°]", "Ga1 and Ga2": "4 O at 1.81 to 1.92 Å [GaO₄ tetrahedron, angles 104 to 125°]", "O1": "2 Ga at 1.89 Å (123° apart) and 2 Ca at 2.49 Å", "O2": "2 Ga at 1.92 Å (123° apart) and 2 La at 2.55 Å", "O3": "1 Ga at 1.81 Å, 1 Ca at 2.33 Å, 1 Cu at 2.47 Å and 2 La at 2.55 and 2.98 Å", "O4 and O5": "2 Cu at 1.91 to 1.93 Å (171 to 172° apart), 2 La at 2.51 to 2.57 Å and 2 Ca at 2.56 to 2.64 Å", "O6": "1 Ga at 1.81 Å, 1 La at 2.43 Å, 2 Ca at 2.43 and 3.04 Å and 1 Cu at 2.44 Å"}, "shortest_distances_of_other_pairs_Å": {"La–Cu": 3.12, "Ca–Cu": 3.13, "Ga–Ga": 3.33, "Ca–Ga": 3.4, "Ca–La": 3.42, "La–Ga": 3.46, "Cu–Cu": 3.81}, "lowest_mixture_of_other_formulas": [{"formula": "CaLaGaO4", "space_group": "Pnma", "share_of_atoms": 0.518, "formation_energy_eV_per_atom": -3.053, "structure_is_from": "the Materials Project"}, {"formula": "CaCu3O4", "space_group": "Pm-3n", "share_of_atoms": 0.296, "formation_energy_eV_per_atom": -1.402, "structure_is_from": "the Materials Project"}, {"formula": "LaGaO3", "space_group": "Pnma", "share_of_atoms": 0.185, "formation_energy_eV_per_atom": -2.966, "structure_is_from": "the Materials Project"}], "energy_above_that_mixture_meV_per_atom": 42}, "structure": {"cell": {"a": 7.627, "b": 16.072, "c": 5.289, "beta": 133.7}, "sites": [["Ca", "4b", 0, 0.1413, 0], ["La", "4b", 0.0449, 0.3537, 0.0379], ["Cu", "4b", 0.0254, 0.2492, 0.5169], ["Ga", "2a", 0.0867, 0, 0.6145], ["Ga", "2a", 0.4596, 0, 0.4814], ["O", "2a", 0.1454, 0, 0.0259], ["O", "2a", 0.4052, 0, 0.7862], ["O", "4b", 0.0979, 0.4003, 0.5488], ["O", "4b", 0.2706, 0.241, 0.0155], ["O", "4b", 0.2765, 0.2416, 0.5179], ["O", "4b", 0.4607, 0.4001, 0.4014]], "relaxed_in": "r²SCAN", "before_relaxation": {"source": "a calculated one from the Alexandria database", "space_group": "Cm", "cell": {"a": 7.731, "b": 16.118, "c": 5.342, "beta": 133.63}, "sites": [["Ca", "4b", 0, 0.1399, 0], ["La", "4b", 0.0507, 0.353, 0.0451], ["Cu", "4b", 0.0278, 0.2492, 0.5191], ["Ga", "2a", 0.0882, 0, 0.6087], ["Ga", "2a", 0.4624, 0, 0.4772], ["O", "2a", 0.1475, 0, 0.0218], ["O", "2a", 0.4064, 0, 0.781], ["O", "4b", 0.104, 0.4008, 0.5424], ["O", "4b", 0.2716, 0.2396, 0.0173], ["O", "4b", 0.2795, 0.2406, 0.521], ["O", "4b", 0.4539, 0.401, 0.3853]]}}, "notes_on_the_results": {"notes": ["Through its 8 O, Ca shares faces with 3 La and 3 Cu, edges with 1 Cu and 1 Ga, and corners with 7 Ca, 2 La and 3 Ga. Through its 8 O, La shares faces with 3 Ca and 3 Cu, edges with 1 Cu and 1 Ga, and corners with 2 Ca, 7 La and 3 Ga. Through its 6 O, Cu shares faces with 3 Ca and 3 La, edges with 1 Ca and 1 La, and corners with 4 Cu (Cu–O–Cu 171 to 172°) and 2 Ga. Through its 4 O, Ga1 shares edges with 2 Ca, and corners with 2 Ca, 4 La, 2 Cu and 2 Ga (Ga–O–Ga 123°). Through its 4 O, Ga2 shares edges with 2 La, and corners with 4 Ca, 2 La, 2 Cu and 2 Ga (Ga–O–Ga 123°).", "The formation energy is relative to fcc Ca, double hcp La, fcc Cu, α-Ga and O₂ molecules.", "The band gap is indirect, from the zone-boundary point k = (0.5, 0.5, 0) to a point near k = (0, 0.51, 0.5). The least direct gap lies at the zone-boundary point k = (1, 0, −0.5). Here k is in the reciprocal axes of the conventional cell.", "Without a U, the gap in r²SCAN of a compound with moments on an open d shell can be several times too narrow."]}, "run_times": {"relaxation_and_ground_state": ["The learned potential PET-MAD, first guess at the structure, which DFT may not use (18 atoms): 14 s on 4 vCPUs (AMD EPYC).", "r²SCAN single point, 6 runs (18 atoms): from 26 s to 29 s (both of those: 36 k-points, spin-polarised) on 4 vCPUs (AMD EPYC), summing to 2.7 min.", "r²SCAN single point, 15 runs: from 12 s (18 atoms, 144 k-points, light settings) to 83 s (36 atoms, 60 k-points, spin-polarised, light settings) on 16 vCPUs (AMD EPYC), summing to 8.9 min.", "r²SCAN relaxation, 6 runs (18 atoms, spin-polarised): from 39 s (90 k-points, 6 steps) to 86 s (189 k-points, 6 steps) on 16 vCPUs (AMD EPYC), summing to 6.6 min.", "r²SCAN single point with band energies, 2 runs (18 atoms, 189 k-points, spin-polarised): 58 s (bands at 76 k-points) and 1.8 min (bands at 278 k-points) on 16 vCPUs (AMD EPYC).", "Together these used 5.1 vCPU-hours."]}}